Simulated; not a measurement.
{"formula": "MnPS3", "space_group": "C2/m", "property": "refractive index and optical absorption", "method": {"name": "r²SCAN+rVV10 by independent particles, moved to HSE06's gap, without excitons, local fields, phonons or spin–orbit coupling", "program": "dft", "known_error": "We have no test on magnets, and in our tests on 54 other crystals with direct gaps over 1.2 eV, it missed the refractive index measured below the gap by 3% on average."}, "notes": ["In a magnet one shift for all transitions is crude, and those within an ion's own shell, which colour many such crystals, are missing. Local fields would lower the index and the absorption most for light polarised perpendicular to its layers. In our tests on four layered semiconductors, that index less the one within the layers was 0.2 to 0.6 too high, so a large birefringence may be half the real one, and a small one many times too small or of the wrong sign.", "The onsets share the error of HSE06's gap. In our tests on eight chalcogenides of divalent manganese, HSE06 missed the measured gap by 0.3 eV on average, and was about 1 eV too narrow in the one oxide.", "Coordinates of k are in the reciprocal axes of the conventional cell.", "The remaining notes are on the crystal's structure and ground state.", "Without a U, the gap in r²SCAN+rVV10 of a compound with moments on an open d shell can be several times too narrow.", "r²SCAN+rVV10 can choose the wrong magnetic order, or give one to a crystal that really has none."], "structure": {"cell": {"a": 6.03, "b": 10.449, "c": 6.781, "beta": 107.02}, "sites": [["Mn", "4g", 0, 0.1673, 0], ["P", "4i", 0.4438, 0, 0.8305], ["S", "4i", 0.2558, 0, 0.248], ["S", "8j", 0.2449, 0.3373, 0.2497]], "relaxed_in": "r²SCAN+rVV10", "starting_structure": "a calculated one from the Materials Project"}, "values": {"refractive_index_at_long_wavelengths": 2.44, "electronic_permittivity": 5.94, "refractive_index_at_589_nm": 2.56, "refractive_index_at_589_nm_by_polarisation": {"perpendicular to the ab plane": 2.31, "along b": 2.68, "along a": 2.68}, "birefringence_at_long_wavelengths": 0.309, "birefringence_at_589_nm": 0.368, "abbe_number": 14, "onset_of_direct_absorption_at_1_per_μm_eV": 3.05, "onset_above_band_gap_eV": 0.12, "onset_of_direct_absorption_at_10_per_μm_eV": 3.67, "direct_absorption_at_589_nm_per_μm": 0, "efficiency_of_an_ideal_solar_cell_0.5_μm_thick_by_direct_absorption_percent": 3.9}, "ground_state": {"method": "r²SCAN+rVV10", "program": "dft", "energy_above_hull_meV_per_atom": 0, "magnetic_order": "antiferromagnetic"}, "notes_on_the_results": {"notes": ["Every transition is moved up by 1.04 eV, which makes the least direct gap 3.00 eV, as in HSE06. The band gap in HSE06 is 2.94 eV, and without phonons nothing is absorbed between the two.", "The transition across r²SCAN+rVV10's least direct gap, at a point near k = (0.34, 1, −0.34), is weak: its Kane energy 2|p|²/m is 0.09 eV, as a mean over polarisations. The first transition at that point whose mean Kane energy is 1 eV or more lies 2.87 eV higher.", "The polarisations' onsets lie close together: their spread, from where one reaches 1 per μm to where all do, is 0.08 eV.", "Up to 10 eV, the mean ε₂, smoothed, has peaks of 5.9 at 5.0 eV, 9.6 at 6.9 eV and 8.7 at 7.7 eV.", "Sunlight (AM1.5G) offers 2.2 mA/cm² above the band gap of 2.94 eV, of which a film 500 nm thick on a mirror, with no reflection at its front, absorbs 1.6. With only the radiative loss of a perfect absorber with that gap, a film's efficiency would be 3.9%."]}, "run_times": {"this_property": ["HSE06 single point with band energies (10 atoms, 36 k-points, bands at 3 k-points, spin-polarised): 67 s on 16 vCPUs (AMD EPYC).", "r²SCAN+rVV10 single point with independent-particle optics, 2 runs (10 atoms, 180 k-points, spin-polarised): 23 s (1 k-point for the optics, 27 empty bands) and 2.9 min (50 empty bands) on 16 vCPUs (AMD EPYC).", "Together these used 70 vCPU-minutes."]}}